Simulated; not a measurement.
{"formula": "Sn(CH3)2(SCN)2", "space_group": "Pmmn", "property": "relaxed structure and formation energy", "method": {"name": "r²SCAN+rVV10", "program": "dft", "known_error": "On molecular and organic crystals with hydrogen in our tests, none with a Hubbard U, it put 14 formation energies 0.1 eV per atom below their measured enthalpies, and made volumes 5% too small, on average. Its competing phases and elements may have used any of our builds. Put on one zero, their energies agreed within 0.13 meV per atom in nine of ten, but about one magnetic run in fifty ended in another state."}, "notes": ["The values with spin–orbit coupling rest on a further run, with no atom moved. All the others leave it out.", "The hull is built from a list of measured and predicted phases of these elements, in the same method. Most of those were relaxed by a learned potential and then loosely by DFT, which in a few left the potential's cell as it was.", "The formation energy leaves out zero-point energy, which matters with so much hydrogen.", "The cohesive energy is relative to free atoms, and not to free molecules.", "An organic compound can lie far above the hull and still keep, since its bonds change only over high barriers.", "A label such as C1 counts that element's sites, in the structure's order.", "Our list of phases has no other structure of this formula, so none was compared.", "In a crystal of molecules, the gap in r²SCAN+rVV10 was typically 35 to 45% narrower than by G₀W₀ in our tests."], "structure": {"origin_choice": 2, "cell": {"a": 7.629, "b": 9.46, "c": 5.599}, "sites": [["Sn", "2a", 0.25, 0.25, 0.0573], ["C", "4e", 0.25, 0.0416, 0.5919], ["C", "4f", 0.5153, 0.25, 0.1633], ["N", "4e", 0.25, 0.0951, 0.7819], ["H", "4f", 0.5247, 0.25, 0.3573], ["H", "8g", 0.0751, 0.6549, 0.9097], ["S", "4e", 0.25, 0.535, 0.3363]], "relaxed_in": "r²SCAN+rVV10", "before_relaxation": {"source": "a measured one from the Crystallography Open Database", "space_group": "Pmmn", "origin_choice": 2, "cell": {"a": 7.769, "b": 9.654, "c": 5.569}, "sites": [["Sn", "2a", 0.25, 0.25, 0.0529], ["C", "4e", 0.25, 0.0445, 0.5885], ["C", "4f", 0.5094, 0.25, 0.1582], ["N", "4e", 0.25, 0.0994, 0.7735], ["H", "4f", 0.521, 0.25, 0.326], ["H", "8g", 0.057, 0.668, 0.896], ["S", "4e", 0.25, 0.5334, 0.3319]]}}, "values": {"formation_energy_eV_per_atom": -0.014, "energy_above_hull_meV_per_atom": 285, "cohesive_energy_eV_per_atom": 4.28, "band_gap_eV": 4.18, "gap_is_direct": true, "least_direct_gap_eV": 4.18, "density_g_per_cm3": 2.18, "volume_Å3_per_atom": 13.47, "magnetic_order": "none", "formation_energy_with_spin_orbit_eV_per_atom": -0.013, "band_gap_with_spin_orbit_eV": 4.18, "least_direct_gap_with_spin_orbit_eV": 4.18, "dimensions_of_bonding": 0, "is_polar": false, "nearest_neighbours_Å": {"C–H": 1.09, "C–N": 1.18, "C–S": 1.6, "Sn–C": 2.11}, "neighbours": {"Sn": "2 C at 2.11 Å and 2 N at 2.13 Å [SnC₂N₂, with angles of 87, 102 and 147°]", "C1": "1 N at 1.18 Å and 1 S at 1.60 Å (N–C–S 179°)", "C2": "3 H at 1.09 Å and 1 Sn at 2.11 Å", "N": "1 C at 1.18 Å and 1 Sn at 2.13 Å (C–N–Sn 162°)", "H1 and H2": "1 C at 1.09 Å", "S": "1 C at 1.60 Å"}, "lowest_mixture_of_other_formulas": [{"formula": "NH3", "space_group": "P2_13", "share_of_atoms": 0.533, "formation_energy_eV_per_atom": -0.365, "structure_is_from": "the Materials Project"}, {"formula": "C", "share_of_atoms": 0.267}, {"formula": "SnS2", "space_group": "P-3m1", "share_of_atoms": 0.2, "formation_energy_eV_per_atom": -0.521, "structure_is_from": "the Materials Project"}], "energy_above_that_mixture_meV_per_atom": 285}, "measured": ["Measured at 174 K: a = 7.769 Å, b = 9.654 Å and c = 5.569 Å (Britton, Acta Crystallographica C, 2006; COD 2014406). The relaxed volume is 3.3% smaller. In the measured cell, the relaxed fractional coordinates put every atom but H within 0.07 Å of its measured place, and every H within 0.21 Å. A measured place of H is often rough, above all where it was found with X-rays, which hardly see H and put it too near the atom that it is bonded to.", "Measured: volume 13.92 Å³/atom (174 K, diffraction)."], "notes_on_the_results": {"notes": ["DFT reaches this structure both by itself and after a learned potential has taken the relaxation's first steps. No distortion of lower symmetry was looked for, except any that an order of spins or orbitals brings, so the crystal may be unstable against one.", "The strongest bonds, judged by their lengths, form separate SnC₄N₂H₆S₂ groups, and the shortest contact between those is H–H at 2.67 Å. Between atoms other than H it is Sn–S at 3.12 Å.", "The formation energy is relative to grey Sn, graphite, N₂ molecules, H₂ molecules and orthorhombic S₈.", "No moments survive from a start with parallel spins.", "The band gap is direct, at the zone-boundary point k = (0, 0, 0.5). The valence bands are as high at a point near k = (0, 0, 0.33), to within 0.01 eV. Here k is in the reciprocal axes of the conventional cell."]}, "run_times": {"relaxation_and_ground_state": ["r²SCAN+rVV10 single point, 2 runs (30 atoms, 24 k-points, spin-polarised): 9 to 12 s each on 16 vCPUs (Intel Xeon).", "r²SCAN+rVV10 single point (30 atoms, 24 k-points): 14 s on 4 vCPUs (Intel Xeon).", "r²SCAN+rVV10 relaxation, 4 runs (30 atoms): from 10 s (90 k-points, 2 steps) to 18 s (18 k-points, 6 steps) on 16 vCPUs (Intel Xeon), summing to 59 s.", "r²SCAN+rVV10 single point with band energies, 2 runs (30 atoms, 24 k-points): 10 s (bands at 26 k-points) and 12 s (bands at 56 k-points) on 16 vCPUs (Intel Xeon).", "r²SCAN+rVV10+SOC single point with band energies (30 atoms, 24 k-points, bands at 12 k-points): 8 s on 16 vCPUs (AMD EPYC).", "Together these used 30 vCPU-minutes."]}}